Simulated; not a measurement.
{"formula": "ErMnGe", "space_group": "Pnma", "property": "optical response and colour of a metal", "method": {"name": "r²SCAN", "program": "our DFT code", "known_error": "In our tests on 21 metals, its reflectance near 633 nm missed the measured one by 4 percentage points in the median, but by 19 to 28 in copper, TiN and AuAl₂, and in an earlier test by 38 in VN."}, "notes": ["The spectrum is that of independent particles, without local fields or spin–orbit coupling. The free electrons' damping isn't calculated, but taken as 0.1 eV. The transitions between bands are smeared by 0.1 eV, and their lifetimes, which would smooth peaks and dips, are left out.", "A reflectance is a flat surface's at normal incidence, and the colour is that of its mirror reflection in daylight. They and ε are means over polarisations. The film is free-standing and has that mean ε, and the sunlight is AM1.5G. The sphere is far smaller than the wavelength, and a value for a range is a mean over photon energy. The dip is the lowest clear local minimum from 390 to 750 nm, and its place is only rough.", "These are the figures of the magnetic order that is given, and can change much with that order. The plasma energy and colour can be far off if the moments are false. The 4f electrons of Er are held in the core, so every transition from or to them is missing.", "The lowest plasmon is taken as the first energy at which ε₁ rises through zero with an ε₂ under 2, or under 5 if that zero is sharp. The strongest peak of energy loss can lie far higher. Over 8 eV ε₁ often grazes zero, so the plasmon can be many eV wide, and another zero could have counted. Its energy hasn't been tested against measurement.", "The remaining notes are on the crystal's structure and ground state.", "Er is calculated as trivalent, with its 4f electrons held in the core, so their moment and levels are left out. Its PAW file is pslibrary's, regenerated with an added f projector that was set by agreement with VASP.", "A non-collinear magnetic order, of which none was calculated, may be lower.", "r²SCAN can give a metal moments that are too large, or that the real one lacks, and can choose the wrong order.", "r²SCAN's large moments on Mn made several metals' volumes over 5% too large in our tests."], "values": {"unscreened_plasma_energy_of_free_electrons_eV": 1.96, "least_unscreened_plasma_energy_over_polarisations_eV": 1.83, "polarisation_of_plasmon_and_onset": "along b", "lowest_plasmon_eV": 15.76, "interband_onset_eV": null, "reflectance_percent": {"450 nm": 48, "550 nm": 44, "633 nm": 44, "650 nm": 46}, "permittivity_at_633_nm": {"ε1": 4.1, "ε2": 14}, "dip_in_reflectance": {"wavelength_nm": 610, "reflectance_percent": 42}, "interband_ε2": {"0.5 eV": 32, "0.75 eV": 26, "1 eV": 23, "1.25 eV": 22, "1.5 eV": 20, "2 eV": 14, "3 eV": 11, "5 eV": 8.8}, "colour_CIELAB": {"L*": 72, "a*": -1, "b*": -3, "C*": 4}, "sunlight_absorbed_by_an_opaque_piece_percent": 51, "daylight_through_a_10_nm_film_percent": 29, "width_of_hyperbolic_range_eV": 0.0, "absorption_of_a_small_sphere_in_water_um2_per_um3": {"400 to 700 nm": 15, "700 to 1350 nm": 5.3}, "mean_interband_ε2_from_800_to_2500_nm": 24}, "structure": {"cell": {"a": 6.961, "b": 4.101, "c": 8.107}, "sites": [["Er", "4c", 0.0249, 0.25, 0.1814], ["Mn", "4c", 0.1418, 0.25, 0.5621], ["Ge", "4c", 0.2709, 0.25, 0.8802]], "relaxed_in": "r²SCAN", "starting_structure": "a measured one from the Crystallography Open Database"}, "ground_state": {"method": "r²SCAN", "program": "our DFT code", "energy_above_hull_meV_per_atom": 0, "magnetic_order_without_4f_moments": "antiferromagnetic"}, "notes_on_the_results": {"notes": ["The free electrons' plasma energy is 1.96 eV (1.8 along a, 2.2 along b and 1.8 along c). The plasmon is given for light polarised along b, where the crystal conducts best. That polarisation's ε₁ first rises through zero at 0.34 eV, but with an ε₂ of 39 that is too damped to count as a plasmon. The lowest zero that is sharp, or has little loss, is the plasmon at 15.76 eV.", "Up to 8 eV, the mean ε₂ of the transitions between bands has a local peak of 18 at 2.5 eV. For light polarised along b, the ε₂ of the transitions between bands is already over 1 at 0.3 eV, the lowest energy that is looked at, so no onset is given. A clear window, in which it stays under 1 just above the plasmon, is looked for only where the plasmon lies under 5 eV.", "At 633 nm, depending on the polarisation, it reflects 48% along a, 44% along b and 40% along c, a contrast of 8 points.", "The absorption of a small sphere of it in water has no strong, clear peak between 0.5 and 5 eV, but rises to 50 μm² per μm³ by 5 eV. The sphere's plasmon needs ε₁ near −3.5 and a small ε₂.", "From 4.48 eV to 5.06 eV, ε₁ is negative for one polarisation and positive for another, and that is the widest of several such stretches. But to count as hyperbolic it has to be larger in size than ε₂ in both, and no such range is 0.05 eV wide. Within that stretch it comes nearest at 4.92 eV, where ε is 1.5 + 8.7i along a, 1.1 + 9.9i along b and −0.36 + 8.1i along c."]}, "run_times": {"this_property": ["Our DFT code, r²SCAN single point with independent-particle optics (12 atoms, 360 k-points, 107 empty bands, spin-polarised): 85 min on 16 vCPUs (AMD EPYC)."]}}